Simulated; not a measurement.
{"formula": "Li2Mg2Rh2InGa", "space_group": "P-4m2", "property": "relaxed structure and formation energy", "method": {"name": "r²SCAN", "program": "dft", "known_error": "On alloys and other crystals with few anions or none in our tests, it missed measured formation enthalpies by 0.05 eV per atom and volumes by 1.5% on average. Its competing phases and elements may have used any of our builds. Put on one zero, their energies agreed within 0.13 meV per atom in nine of ten, but about one magnetic run in fifty ended in another state."}, "notes": ["A learned potential took the relaxation's first steps, and DFT finished it. No distortion of lower symmetry was looked for, except any that an order of spins or orbitals brings, so the crystal may be unstable against one.", "The hull is built from a list of measured and predicted phases of these elements, in the same method. Most of those were relaxed by a learned potential and then loosely by DFT, which in a few left the potential's cell as it was.", "In our tests the cohesive energies of 22 transition metals missed by 0.4 eV per atom on average, and a compound carries its elements' errors in proportion.", "The states at the Fermi level are averaged over about 0.1 eV.", "A label such as Mg1 counts that element's sites, in the structure's order.", "Our list of phases has no other structure of this formula, so none was compared."], "values": {"formation_energy_eV_per_atom": -0.509, "energy_above_hull_meV_per_atom": 14, "cohesive_energy_eV_per_atom": 3.35, "band_gap_eV": 0.0, "states_at_fermi_level_per_eV_per_atom": 0.4, "unenhanced_sommerfeld_coefficient_mJ_per_K2_per_mol_of_atoms": 0.94, "density_g_per_cm3": 6.12, "volume_Å3_per_atom": 15.35, "magnetic_order": "none", "dimensions_of_bonding": 3, "is_polar": false, "nearest_neighbours_Å": {"Mg–Rh": 2.65, "Rh–Ga": 2.65, "Li–Mg": 2.66, "Li–In": 2.77}, "neighbours": {"Li": "4 Mg (2 at 2.66 and 2 at 2.77 Å), 2 Ga at 2.66 Å, 2 In at 2.77 Å and 5 Rh (1 at 2.96 and 4 at 3.12 Å)", "Mg1": "4 Li at 2.77 Å, 4 Rh at 2.77 Å, 4 In at 3.12 Å and 2 Ga at 3.15 Å", "Mg2": "4 Rh at 2.65 Å, 4 Li at 2.66 Å, 4 Ga at 3.12 Å and 2 In at 3.15 Å", "Rh": "4 Mg (2 at 2.65 and 2 at 2.77 Å), 2 Ga at 2.65 Å, 2 In at 2.77 Å and 5 Li (1 at 2.96 and 4 at 3.12 Å)", "In": "4 Li at 2.77 Å, 4 Rh at 2.77 Å and 6 Mg (4 at 3.12 and 2 at 3.15 Å)", "Ga": "4 Rh at 2.65 Å, 4 Li at 2.66 Å and 6 Mg (4 at 3.12 and 2 at 3.15 Å)"}, "lowest_mixture_of_other_formulas": [{"formula": "Li2In", "space_group": "Cmcm", "share_of_atoms": 0.375, "formation_energy_eV_per_atom": -0.356, "structure_is_from": "the Materials Project"}, {"formula": "Mg3Rh2Ga", "space_group": "Fd-3m", "share_of_atoms": 0.375, "formation_energy_eV_per_atom": -0.551, "structure_is_by_analogy": true}, {"formula": "MgRh2Ga", "space_group": "Fm-3m", "share_of_atoms": 0.25, "formation_energy_eV_per_atom": -0.731, "structure_is_from": "the Materials Project"}], "energy_above_that_mixture_meV_per_atom": 14}, "structure": {"cell": {"a": 4.416, "c": 6.297}, "sites": [["Li", "2g", 0, 0.5, 0.2645], ["Mg", "1a", 0, 0, 0], ["Mg", "1c", 0.5, 0.5, 0.5], ["Rh", "2g", 0, 0.5, 0.7339], ["In", "1b", 0.5, 0.5, 0], ["Ga", "1d", 0, 0, 0.5]], "relaxed_in": "r²SCAN", "before_relaxation": {"source": "a calculated one from the Open Quantum Materials Database", "space_group": "P-4m2", "cell": {"a": 4.447, "c": 6.329}, "sites": [["Li", "2g", 0, 0.5, 0.2634], ["Mg", "1a", 0, 0, 0], ["Mg", "1c", 0.5, 0.5, 0.5], ["Rh", "2g", 0, 0.5, 0.7336], ["In", "1b", 0.5, 0.5, 0], ["Ga", "1d", 0, 0, 0.5]]}}, "notes_on_the_results": {"notes": ["The formation energy is relative to bcc Li, hcp Mg, fcc Rh, tetragonal In and α-Ga.", "No lower state came from starting with parallel or opposed spins."]}, "run_times": {"relaxation_and_ground_state": ["The learned potential PET-MAD, first guess at the structure, which DFT may not use (8 atoms): 15 s on 4 vCPUs (AMD EPYC).", "r²SCAN single point, 8 runs: from 5 s (8 atoms, 256 k-points, light settings) to 31 s (16 atoms, 128 k-points, spin-polarised, light settings) on 4 vCPUs (Intel Xeon), summing to 2.5 min.", "r²SCAN single point, 2 runs (16 atoms, 128 k-points, spin-polarised, light settings): 13 to 21 s each on 16 vCPUs (Intel Xeon).", "r²SCAN relaxation (8 atoms, 294 k-points, 4 steps): 17 s on 4 vCPUs (Intel Xeon).", "r²SCAN single point with band energies (8 atoms, 392 k-points, bands at 186 k-points): 24 s on 4 vCPUs (Intel Xeon).", "Together these used 23 vCPU-minutes."]}}